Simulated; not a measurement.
{"formula": "LiAl(NH2)4", "space_group": "P2_1/c", "property": "point defect", "of": {"defect": "N vacancy", "site": ["N", "4e", 0.2063, 0.5404, 0.2252]}, "method": {"name": "r²SCAN+rVV10 supercell at one k-point, searched from several starting structures in PBEsol, corrected for its size, and set against HSE06's band edges", "program": "VASP 6.6.1, with our DFT code for the band edges and the permittivity, and pydefect 0.10.1 for the correction", "known_error": "Seven anion vacancies' levels were 0.6 eV from measured ones on average; formation energies were 0.5 eV off for Schottky and Frenkel pairs, nearly all in halides, and a like calculation of neutral oxygen vacancies was 0.8 eV off."}, "notes": ["Charges from +3 to +1 were calculated, in a supercell of 112 atoms whose images lie 10.1 Å apart. There, at one mean-value k-point, away from Γ, VASP relaxed eight defect structures with PBEsol, and then, with r²SCAN+rVV10, the best at each charge that the defect held. A relaxation stops, often at its first step in the second functional, once it is predicted to gain under 4 meV more in the first or 8 meV in the second, and that gain is counted. One that runs out of steps may have up to 50 meV left. The size correction (after Kumagai and Oba) uses a static permittivity of 3.7 to 4.4 by axis. Of three sites it is on the one that is lowest at a charge of +3, by 0.07 and 0.30 eV in PBEsol. Its other charges were started only there, and on another site its levels may differ. Of the four sites that N has, only three were calculated.", "The remaining notes are on the crystal's structure and ground state.", "The gap in r²SCAN+rVV10 is typically 20 to 30% too narrow, by our tests."], "caution": "Some of these results are doubtful; see the notes after them.", "structure": {"cell": {"a": 7.173, "b": 7.07, "c": 11.601, "beta": 126.99}, "sites": [["Li", "4e", 0.1507, 0.0384, 0.3772], ["Al", "4e", 0.3631, 0.7373, 0.3569], ["N", "4e", 0.2063, 0.5404, 0.2252], ["N", "4e", 0.2578, 0.7409, 0.969], ["N", "4e", 0.2618, 0.5381, 0.75], ["N", "4e", 0.3113, 0.2382, 0.017], ["H", "4e", 0.1023, 0.6953, 0.4274], ["H", "4e", 0.1421, 0.5592, 0.6422], ["H", "4e", 0.2088, 0.5474, 0.1385], ["H", "4e", 0.2368, 0.2498, 0.5686], ["H", "4e", 0.2461, 0.115, 0.9605], ["H", "4e", 0.2525, 0.0942, 0.7633], ["H", "4e", 0.3657, 0.7203, 0.5742], ["H", "4e", 0.3913, 0.038, 0.2605]], "relaxed_in": "r²SCAN+rVV10", "starting_structure": "a calculated one from the Open Quantum Materials Database"}, "values": {"host_band_gap_eV": 5.01, "stable_charges": [1, 0], "further_charges_may_be_stable": true, "transition_levels": [{"charges": "+1/0", "above_valence_band_eV": null, "below_conduction_band_eV": null}], "formation_energy_with_fermi_level_at_valence_band_top_eV": {"+1": -0.68, "0": null}, "formation_energy_with_fermi_level_in_mid_gap_eV": 1.82, "growth_for_these_energies": {"chemical_potentials_from_elements_at_0_K_eV": {"N": -1.03}, "in_equilibrium_with": ["N₂ gas at 1000 K and 1 bar", "solid AlN from the Materials Project", "solid LiNH₂ from the Materials Project"]}, "unpaired_electrons": {"+1": 0, "0": 1}}, "ground_state": {"method": "r²SCAN+rVV10", "program": "our DFT code", "energy_above_hull_meV_per_atom": 0, "magnetic_order": "none"}, "notes_on_the_results": {"notes": ["Aligned by the mean electrostatic potential, HSE06's valence-band top lies 0.69 eV below r²SCAN+rVV10's, and its conduction-band bottom 0.38 eV above r²SCAN+rVV10's, whose gap is 3.94 eV with the supercell's settings. Unless it is said below, a deep level stays put while those edges move, so its depth changes by that edge's shift.", "It isn't known whether the defect can turn negative.", "At a charge of +1, its 2 nearest H (at first 1.02 Å away) move by 0.4 to 0.6 Å inwards. At a charge of 0 the defect has the localised electron. 30% of its orbital is on one Al, with 39% in all on three N and 8% on one H nearby. The Al's 3 bonds to N, of 1.79 Å, lengthen by 0.09 Å. The Al moves 0.55 Å relative to those neighbours. Farther out, two H at 2.56 to 2.62 Å move most, by 1.32 to 1.47 Å.", "By these energies the crystal can't form from H₂ and N₂ at 1000 K and 1 bar (−0.71 eV for H and −1.03 eV for N), so the growth that needs the least of those gases is taken, whether or not it is the best.", "The following capture's numbers are only for information, and aren't settled, since the energy of one of its two charges isn't. At a charge of 0 the defect can capture a hole from the valence-band top, which frees 2.80 eV. The atoms then move, by 4.2 amu^½ Å in mass-weighted distance, and give 1.59 eV to phonons, so the emission peaks at 1.22 eV. Of that relaxation, 0.32 eV is the correction for the cell's size, mostly for the ions' polarisation beyond it. The motion and its forces are only those within the cell. By the forces that set off that motion, the phonons' mean energy is 56 meV, and so the Huang–Rhys factor is 28. That makes the band 0.71 eV wide at half its height in the cold, and 0.79 eV at 300 K. The two states' parabolas cross 0.23 eV up, which is the classical barrier to capture without light. Any error in HSE06's gap passes into these energies.", "No run was made at a negative charge, since the search stops where PBEsol shows no level of the defect's own for more electrons, so such a state isn't ruled out.", "At a charge of 0 the electron is loosely trapped. In our tests such ones came out up to 1.1 eV deeper than in HSE06, so that charge's energy and levels aren't settled.", "These numbers aren't settled, and are only for information. With the Fermi level at the valence-band top, the formation energy came out at 2.12 eV at a charge of 0. A localised carrier's energy is from an orbital of the distorted cell without it, and moves with its band edge from r²SCAN to HSE06. Counted from the valence-band top, the runs put the level (+1/0) at 2.80 eV.", "With the Fermi level less than 0.68 eV above the valence-band top its energy is below zero, so it would form until it had pushed the Fermi level back.", "HSE06 often makes so wide a gap too narrow, by a few tenths of an eV or, in the widest, by over 2 eV, so levels may lie further from one edge or both than is given, and one just inside the true gap may be missed. The edges' error also passes into the formation energies of charged states, and of those with a shallow or localised carrier.", "The remaining notes are on the crystal's structure and ground state.", "Learned potentials relaxed some other structures of this formula and put them higher, and DFT didn't calculate them, so one may still be lower."]}, "run_times": {"this_property": ["Our DFT code, r²SCAN single point, 2 runs (56 atoms): 7 s (96 k-points) and 12 s (24 k-points) on 16 vCPUs.", "Our DFT code, r²SCAN single point with band energies, 3 runs (56 atoms): from 5 s (24 k-points, bands at 5 k-points) to 14 s (48 k-points, bands at 4 k-points) on 16 vCPUs, summing to 28 s.", "Our DFT code, HSE06 single point (56 atoms, 12 k-points): 1.9 min on 16 vCPUs (Intel Xeon).", "Our DFT code, r²SCAN DFPT Γ-point phonons, permittivity and Born charges with their ground state (56 atoms, 24 k-points, further k-points of its own for the field's response): 1.9 min on 16 vCPUs (Intel Xeon).", "pydefect, finite-size charge corrections, 13 runs: 2 to 5 s each on 4 vCPUs, summing to 35 s.", "Its runs, timed or not, include those on the perfect crystal, and any on an element, but not those behind its hull of competing phases."]}}